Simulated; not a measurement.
{"formula": "V4WMn", "space_group": "P2/m", "property": "electric field gradients and quadrupole couplings", "method": {"name": "r²SCAN", "program": "dft", "known_error": "In our tests on 74 crystals, none a known magnet or with a U, 83 quadrupole couplings lay typically 10% from the measured ones, but small ones can be far off, and in four salts with nearly degenerate d orbitals Fe's Mössbauer splittings were mostly 1.6 to 3 times too large."}, "notes": ["The gradients are for atoms at rest. Vzz is the tensor's principal value of largest size. A coupling is the size of eQVzz/h, for the isotope's tabulated quadrupole moment Q (Stone, IAEA, INDC(NDS)-0833, 2021). A site's number counts its element's sites in the structure's order.", "Spin–orbit coupling is left out, which can move the gradients at and beside W. In our tests it moved some heavy elements' by next to nothing, and Bi's in Bi₂Se₃ by over half.", "We haven't compared a gradient at W with measurement, so the known error doesn't cover it.", "The gradients are those of the magnetic state, whose order, uneven filling of the orbitals or slight distortion can give a site a gradient or an asymmetry that the structure's symmetry forbids. Where it makes a site's atoms differ, the largest is given. An NQR line leaves out the hyperfine field of that order, which would split it.", "The remaining notes are on the crystal's structure and ground state.", "r²SCAN can give a metal moments that are too large, or that the real one lacks, and can choose the wrong order."], "caution": "Some of these results are doubtful; see the notes after them.", "structure": {"cell": {"a": 2.656, "b": 4.169, "c": 7.369, "beta": 89.26}, "sites": [["V", "2m", 0.3351, 0, 0.3387], ["V", "2n", 0.3322, 0.5, 0.8284], ["W", "1a", 0, 0, 0], ["Mn", "1f", 0, 0.5, 0.5]], "relaxed_in": "r²SCAN", "starting_structure": "a calculated one from the Alexandria database"}, "values": {"sites": {"V1": {"Vzz_1e21_V_per_m2": -0.93, "asymmetry": 0.01, "Vzz_axis": "at 45° to its shortest bond (to V)", "isotope": "51V", "quadrupole_coupling_size_MHz": 1.17, "highest_NQR_line_MHz": 0.252}, "V2": {"Vzz_1e21_V_per_m2": 1.04, "asymmetry": 0.57, "Vzz_axis": "at 54° to its shortest bond (to V)", "isotope": "51V", "quadrupole_coupling_size_MHz": 1.3, "highest_NQR_line_MHz": 0.269}, "W": {"Vzz_1e21_V_per_m2": 9.75, "asymmetry": 0.99}, "Mn": {"Vzz_1e21_V_per_m2": 0.78, "asymmetry": 0.19, "isotope": "55Mn", "quadrupole_coupling_size_MHz": 6.21, "highest_NQR_line_MHz": 1.85}}}, "ground_state": {"method": "r²SCAN", "program": "dft", "energy_above_hull_meV_per_atom": 44, "magnetic_order": "antiferromagnetic"}, "notes_on_the_results": {"notes": ["At V1, a coarser mesh of k-points changes the gradient by 8%.", "By Löwdin's projections, V1's d orbitals hold 4.02 electrons, and dxy + dx²−y² − (dxz + dyz)/2 − dz² is −0.02, with z along the axis of Vzz; V2's d orbitals hold 4.00 electrons, and dxy + dx²−y² − (dxz + dyz)/2 − dz² is 0.00, with z along the axis of Vzz. These counts move charge from anions to cations, so they compare only between sites with like neighbours, and to about 0.03 electron. A positive imbalance makes Vzz more positive, but uneven p orbitals, which aren't counted, often outweigh it.", "At W and Mn, a coarser mesh of k-points may change the gradient by up to a quarter, or by 0.04 × 10²¹ V/m² where it is small.", "Where the asymmetry is near 1, Vzz's sign and axis say little."]}, "run_times": {"this_property": ["r²SCAN single point with electric field gradients, 2 runs (12 atoms, spin-polarised): 73 s (560 k-points) and 2.6 min (1,120 k-points) on 16 vCPUs (AMD EPYC).", "r²SCAN single point (12 atoms, 560 k-points, spin-polarised): 1.7 min on 16 vCPUs (AMD EPYC).", "Together these used 89 vCPU-minutes."]}}